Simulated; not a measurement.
{"formula": "MnCO3", "space_group": "R-3c", "property": "the elastic constants, and the bulk, shear and Young's moduli, in a hybrid", "method": {"name": "small strains in a hybrid, starting from the crystal as relaxed in r²SCANh", "program": "dft", "run_in": "r²SCANh", "as_run": ["The DFT code strained the relaxed crystal in r²SCANh. Its stresses aren't corrected for its coarse k-mesh, since r²SCAN may not hold this insulator's state."], "by_quantity": ["bulk modulus: r²SCANh, Hill's mean"], "in_general": "The crystal is strained slightly along each independent direction, in the hybrid that relaxed it and its own magnetic order. Each cell's atoms are relaxed on a coarse k-mesh, and r²SCAN's change of stress on a fine one corrects for that, except in a magnetic or correlated insulator, or where a strain nearly closes r²SCAN's gap. The moduli are Hill's means at 0 K. The DFT code relaxes the crystal and each strained cell's atoms, and gives the stresses. Our own scripts combine them and fit the constants."}, "notes": ["The DFT code strained the relaxed crystal in r²SCANh. Its stresses aren't corrected for its coarse k-mesh, since r²SCAN may not hold this insulator's state."], "values": {"bulk_modulus_in_GPa": 115, "shear_modulus_in_GPa": 49, "Young's_modulus_in_GPa": 128}, "structure": {"cell": {"a": 4.762, "c": 15.564}, "sites": [["Mn", "6b", 0, 0, 0], ["C", "6a", 0, 0, 0.25], ["O", "18e", 0.2691, 0, 0.25]], "relaxed_in": "r²SCANh", "starting_structure": "a measured one from the Crystallography Open Database"}, "notes_on_the_results": {"notes": ["Elastic constants in GPa (atoms relaxed under strains of about 1%, x along a and y in the plane of a and b): C₁₁ = 224, C₁₂ = 95.6, C₁₃ = 77.4, C₃₃ = 130, C₄₄ = 44.2, C₁₄ = 18.4.", "A polycrystal, by Hill's mean: bulk modulus 115 GPa, shear modulus 48.6 GPa, Young's modulus 128 GPa, Poisson's ratio 0.31."]}, "run_times": {"this_calculation": ["r²SCANh relaxation in a fixed cell for the elastic constants, 5 runs (10 atoms, 36 k-points, spin-polarised): from 31 s (1 step) to 2.8 min (6 steps) on 16 vCPUs (AMD EPYC), summing to 9.3 min."]}}